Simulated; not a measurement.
{"material": "amorphous Si₅₄Al₂₆B₂₀ oxynitride with 35% N", "family": "silicate glasses and oxynitrides", "design": {"base": "Si", "second": "B", "second_percent": 20, "third": "Al", "third_percent": 26, "fourth": null, "fourth_percent": 0, "nitrogen": 35}, "nominal_atomic_percent": {"Al": 10.37, "B": 7.98, "N": 21.04, "O": 39.07, "Si": 21.54}, "method": "One cell of this glass, which learned potentials quenched from the melt and DFT then relaxed. One cell's values scatter about the glass's. Springs kept the hot anions from pairing. So fast a quench leaves more disorder than a real glass has, and the composition may really crystallise or unmix. VASP then calculated the cells in r²SCAN+rVV10 at one k-point, without spin. A cell counts as relaxed if no force is over 0.15 eV/Å. A learned potential proposes how the ions follow a strain or a field, and directions in which it slides are pinned. That can leave one cell's modulus a fifth too high. The moduli are Voigt's averages, an upper bound. Neighbours are counted within 1.32 times the cation's usual distance to its three nearest anions, and their means are over the cations. The mean bond length averages each kind of bond's median. The formation energy is from the elements' crystals and molecules, whose runs had their own cutoff and k-meshes, with no correction. The electrons' responses are plain r²SCAN's. The spectrum is of independent electrons on a finer mesh, with the empty bands raised by HSE06's shift. Tauc's line is fitted where α is 30,000 to 200,000 per cm, and no gap is given where it ends well below the cells' lowest transitions. The index is at 633 nm, from ε∞ in a finite field, with that spectrum's dispersion.", "check_against_measurements": {"summary": "Against measurements on dense films and bulk glasses of oxides and oxynitrides, this method's mean error, and its root-mean-square error in a change, were: density 1% low and 5% (45 cases); Young's modulus 18% low and 21% (29 cases); index 1% high and 3% (34 cases); dielectric constant κ 3% low and 37% (76 cases); Tauc gap 13% low and 23% (31 cases, and 1 with no value). Over amorphous materials of all sorts, they were 1% high and 2% for 50 bond lengths, and 1% high and 13% for 53 coordination numbers. No formation energy or thermal conductivity was compared.", "properties": {"density": {"bar": "met", "least_change_taken_as_resolved": "12%"}, "Young's modulus": {"bar": "missed, with an error in a change of 21% (23% among films), against a bar of 11% and 64% for predicting no change", "least_change_taken_as_resolved": "26%"}, "refractive index": {"bar": "missed, with an error in a change of 4.1% among films, against a bar of 3.5% and 19% for predicting no change", "least_change_taken_as_resolved": "7%"}, "dielectric constant κ": {"bar": "missed, with an error in a change of 37% (45% among films), against a bar of 15% and 90% for predicting no change", "least_change_taken_as_resolved": "45%"}, "Tauc gap": {"bar": "missed, with an error in a change of 23%, against a bar of 9% and 39% for predicting no change", "least_change_taken_as_resolved": "26%"}, "mean bond length": {"bar": "missed, with an error in a change of 2.7% among films, against a bar of 2% and 22% for predicting no change", "least_change_taken_as_resolved": "4%"}, "mean coordination number": {"bar": "missed, with an error in a change of 13% (15% among films), against a bar of 10% and 69% for predicting no change", "least_change_taken_as_resolved": "17%"}}}, "caution": "Some of these results are doubtful; see the notes after them.", "atoms_in_the_cell": {"Al": 11, "B": 8, "N": 21, "O": 39, "Si": 21}, "density_g_per_cm3": 2.706, "youngs_modulus_gpa": 130.203, "mean_coordination": 3.975, "mean_bond_length_angstrom": 1.699, "formation_energy_ev_per_atom": -2.211, "bulk_modulus_gpa": 92.235, "shear_modulus_gpa": 51.475, "failures": [], "structure_from_the_learned_potential": {"cubic_cell_side_angstrom": 10.511, "positions_angstrom": {"Al": [[3.694, 0.214, 5.521], [8.045, 2.151, 2.737], [5.093, 5.922, 3.02], [8.819, 10.315, 4.295], [10.023, 8.779, 6.404], [6.333, 3.407, 9.7], [8.184, 3.919, 7.627], [4.703, 8.425, 7.066], [0.314, 3.596, 2.035], [0.063, 5.622, 6.777], [2.493, 1.835, 3.715]], "B": [[2.167, 5.388, 8.487], [1.448, 4.452, 4.473], [3.78, 7.841, 1.671], [6.927, 9.527, 9.091], [5.341, 3.698, 1.898], [6.844, 5.406, 0.777], [3.126, 4.254, 3.407], [2.623, 6.558, 10.398]], "N": [[9.292, 7.047, 1.819], [1.85, 10.234, 9.572], [0.222, 4.805, 5.056], [2.514, 5.338, 9.731], [10.035, 9.203, 8.222], [3.738, 7.244, 5.903], [5.003, 7.161, 8.399], [3.871, 6.942, 0.539], [1.751, 3.507, 3.281], [4.219, 4.31, 2.554], [1.008, 0.931, 7.603], [3.008, 9.092, 1.571], [2.797, 4.904, 4.674], [0.249, 9.575, 1.206], [7.394, 10.393, 10.193], [8.025, 4.241, 5.684], [4.181, 1.234, 4.032], [3.024, 9.446, 6.987], [7.098, 0.851, 4.112], [5.914, 4.205, 0.72], [1.883, 5.525, 7.175]], "O": [[8.032, 9.773, 5.879], [7.13, 8.69, 2.129], [0.205, 4.942, 0.995], [5.359, 2.022, 9.318], [1.578, 0.406, 2.953], [7.88, 6.78, 4.254], [9.437, 0.822, 2.935], [9.533, 6.771, 9.692], [8.122, 2.013, 1.025], [5.325, 9.784, 5.767], [9.931, 2.267, 5.58], [2.024, 1.372, 5.353], [5.537, 8.794, 0.056], [5.665, 0.286, 1.851], [9.208, 8.81, 3.522], [6.605, 4.581, 8.343], [9.755, 4.504, 7.832], [1.593, 7.543, 10.425], [6.568, 6.422, 10.327], [5.732, 5.33, 4.497], [6.711, 6.431, 6.577], [3.821, 1.114, 7.543], [6.12, 2.692, 2.656], [8.192, 4.942, 0.585], [4.316, 7.489, 2.859], [10.364, 10.304, 5.396], [6.704, 6.119, 2.15], [1.137, 8.101, 3.144], [7.864, 2.573, 9.016], [9.805, 1.022, 9.712], [7.57, 8.408, 8.662], [4.494, 4.882, 6.957], [2.841, 9.354, 4.526], [0.51, 2.036, 1.28], [9.26, 3.409, 3.248], [0.932, 7.888, 5.839], [9.399, 7.124, 7.06], [6.387, 1.382, 6.802], [5.798, 9.958, 8.314]], "Si": [[6.488, 9.688, 1.015], [7.124, 5.651, 5.194], [5.386, 1.065, 8.07], [8.289, 1.366, 10.099], [6.71, 0.191, 5.694], [3.286, 5.637, 6.151], [2.208, 9.321, 3.033], [0.233, 0.054, 8.863], [2.46, 8.298, 5.836], [2.501, 0.166, 8.029], [5.668, 5.783, 7.643], [9.109, 7.824, 8.567], [0.215, 0.631, 1.932], [0.539, 1.17, 6.009], [1.757, 9.104, 0.336], [9.442, 3.725, 4.91], [9.493, 5.89, 0.566], [7.824, 7.284, 2.689], [5.62, 1.188, 3.211], [5.223, 7.25, 10.065], [10.233, 8.325, 2.36]]}}, "structure_relaxed_by_dft": {"cubic_cell_side_angstrom": 10.508, "positions_angstrom": {"Al": [[3.691, 0.22, 5.528], [8.054, 2.168, 2.718], [5.104, 5.922, 3.025], [8.823, 10.314, 4.286], [9.96, 8.785, 6.387], [6.324, 3.372, 9.684], [8.168, 3.909, 7.616], [4.687, 8.453, 7.103], [0.33, 3.607, 2.017], [0.043, 5.637, 6.78], [2.492, 1.842, 3.717]], "B": [[2.152, 5.383, 8.491], [1.447, 4.477, 4.472], [3.787, 7.87, 1.671], [6.762, 9.404, 9.253], [5.357, 3.683, 1.907], [6.867, 5.355, 0.78], [3.142, 4.273, 3.417], [2.642, 6.602, 10.381]], "N": [[9.286, 7.059, 1.798], [1.854, 10.253, 9.556], [0.216, 4.831, 5.045], [2.51, 5.383, 9.732], [10.013, 9.205, 8.21], [3.72, 7.264, 5.929], [5.005, 7.14, 8.391], [3.9, 7.015, 0.506], [1.756, 3.514, 3.277], [4.238, 4.288, 2.563], [0.99, 0.95, 7.598], [3.026, 9.124, 1.572], [2.8, 4.94, 4.667], [0.256, 9.589, 1.195], [7.365, 10.408, 10.212], [8.018, 4.23, 5.676], [4.179, 1.248, 4.046], [3.005, 9.474, 6.981], [7.101, 0.82, 4.139], [5.931, 4.169, 0.72], [1.867, 5.511, 7.177]], "O": [[8.051, 9.696, 5.863], [7.09, 8.667, 2.165], [0.242, 4.972, 0.996], [5.368, 1.97, 9.326], [1.576, 0.418, 2.945], [7.905, 6.764, 4.256], [9.429, 0.833, 2.932], [9.539, 6.77, 9.677], [8.125, 2.015, 1.014], [5.321, 9.764, 5.764], [9.926, 2.287, 5.571], [2.017, 1.379, 5.349], [5.74, 8.785, 10.425], [5.636, 0.259, 1.886], [9.212, 8.816, 3.504], [6.583, 4.555, 8.33], [9.732, 4.512, 7.826], [1.601, 7.571, 10.441], [6.589, 6.373, 10.328], [5.726, 5.354, 4.51], [6.728, 6.419, 6.581], [3.827, 1.145, 7.495], [6.153, 2.673, 2.677], [8.225, 4.917, 0.603], [4.306, 7.475, 2.855], [10.343, 10.326, 5.393], [6.712, 6.096, 2.156], [1.15, 8.091, 3.115], [7.863, 2.568, 8.995], [9.8, 1.01, 9.715], [7.54, 8.385, 8.698], [4.484, 4.879, 6.938], [2.828, 9.366, 4.528], [0.511, 2.047, 1.27], [9.267, 3.423, 3.236], [0.903, 7.922, 5.832], [9.38, 7.123, 7.056], [6.438, 1.314, 6.835], [5.681, 9.902, 8.328]], "Si": [[6.534, 9.715, 1.059], [7.132, 5.644, 5.197], [5.383, 1.021, 8.069], [8.28, 1.359, 10.085], [6.727, 0.131, 5.708], [3.272, 5.655, 6.154], [2.211, 9.329, 3.033], [0.221, 0.051, 8.848], [2.438, 8.312, 5.847], [2.491, 0.208, 8.011], [5.664, 5.771, 7.623], [9.071, 7.834, 8.566], [0.209, 0.644, 1.922], [0.53, 1.185, 6.003], [1.771, 9.138, 0.334], [9.443, 3.742, 4.9], [9.509, 5.893, 0.551], [7.831, 7.265, 2.692], [5.626, 1.18, 3.246], [5.263, 7.205, 10.04], [10.236, 8.329, 2.342]]}}, "notes_on_the_results": {"known_limit": "Over the 6 cells of amorphous Si₅₄Al₂₆B₂₀ oxynitride with 35% N, 6 of the 48 B atoms have only two neighbours. The learned potential's fast quench often leaves such atoms, so boron's coordination here, and the properties that depend on it, needn't be a real glass's."}, "run_times": ["melt and quench on the learned potential PET-MAD-S 1.6 (with VASP's single points, to correct its pressure), 6 runs (98 to 103 atoms): 5,494 to 7,558 s each on 4 vCPUs (AMD EPYC).", "r²SCAN+rVV10 relaxation in VASP, 6 runs (98 to 103 atoms): 246 to 558 s each on 16 vCPUs (AMD EPYC, Intel Xeon).", "r²SCAN response to a field in VASP, 4 runs (98 to 103 atoms): 409 to 1,310 s each on 16 vCPUs (AMD EPYC, Intel Xeon).", "r²SCAN+rVV10 force constants in VASP, 4 runs (98 to 103 atoms): 427 to 755 s each on 16 vCPUs (AMD EPYC, Intel Xeon).", "r²SCAN+rVV10 elastic constants in VASP, 6 runs (98 to 103 atoms): 634 to 957 s each on 16 vCPUs (AMD EPYC).", "HSE06 levels in VASP, 4 runs (98 to 103 atoms): 94 to 135 s each on 16 vCPUs (AMD EPYC, Intel Xeon).", "r²SCAN optical spectrum in VASP, 4 runs (98 to 103 atoms): 337 to 621 s each on 16 vCPUs (AMD EPYC)."]}